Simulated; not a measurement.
{"formula": "LiCu3HfSe4", "space_group": "P-43m", "property": "relaxed structure and formation energy", "method": {"name": "r²SCAN", "program": "dft", "known_error": "On compounds other than oxides and halides in our tests, it missed measured formation enthalpies by 0.06 eV per atom and volumes by 1.6% on average. Its competing phases and elements may have used any of our builds. Put on one zero, their energies agreed within 0.13 meV per atom in nine of ten, but about one magnetic run in fifty ended in another state."}, "notes": ["A learned potential took the relaxation's first steps, and DFT finished it. No distortion of lower symmetry was looked for, except any that an order of spins or orbitals brings, so the crystal may be unstable against one.", "The values with spin–orbit coupling rest on a further run, with no atom moved. All the others leave it out.", "The hull is built from a list of measured and predicted phases of these elements, in the same method. Most of those were relaxed by a learned potential and then loosely by DFT, which in a few left the potential's cell as it was.", "In our tests the cohesive energies of 22 transition metals missed by 0.4 eV per atom on average, and a compound carries its elements' errors in proportion.", "The formation energy is relative to bcc Li, fcc Cu, hcp Hf and trigonal Se.", "Our list of phases has no other structure of this formula, so none was compared.", "r²SCAN puts Cu's and Ag's filled d levels too high, so such a compound's gap is typically 0.6 to 1.1 eV too narrow, and can close."], "values": {"formation_energy_eV_per_atom": -0.825, "energy_above_hull_meV_per_atom": 23, "cohesive_energy_eV_per_atom": 4.13, "band_gap_eV": 1.96, "gap_is_direct": false, "least_direct_gap_eV": 1.99, "density_g_per_cm3": 5.9, "volume_Å3_per_atom": 21.63, "magnetic_order": "none", "formation_energy_with_spin_orbit_eV_per_atom": -0.824, "band_gap_with_spin_orbit_eV": 1.95, "least_direct_gap_with_spin_orbit_eV": 1.98, "dimensions_of_bonding": 3, "is_polar": false, "nearest_neighbours_Å": {"Cu–Se": 2.5, "Hf–Se": 2.5, "Li–Se": 2.52}, "neighbours": {"Li": "4 Se at 2.52 Å [LiSe₄ tetrahedron]", "Cu": "4 Se at 2.50 Å and 2 Hf at 2.90 Å [CuSe₄ tetrahedron]", "Hf": "4 Se at 2.50 Å and 6 Cu at 2.90 Å [HfSe₄ tetrahedron]", "Se": "1 Hf at 2.50 Å, 3 Cu at 2.50 Å and 1 Li at 2.52 Å"}, "lowest_mixture_of_other_formulas": [{"formula": "Cu2HfSe3", "space_group": "C2/m", "share_of_atoms": 0.333, "formation_energy_eV_per_atom": -0.857, "structure_is_by_analogy": true}, {"formula": "Li2HfSe3", "space_group": "C2/m", "share_of_atoms": 0.333, "formation_energy_eV_per_atom": -1.529, "structure_is_from": "Alexandria"}, {"formula": "Cu3Se2", "space_group": "P-42_1m", "share_of_atoms": 0.278, "formation_energy_eV_per_atom": -0.191, "structure_is_from": "the Materials Project"}, {"formula": "Cu", "share_of_atoms": 0.056}], "energy_above_that_mixture_meV_per_atom": 23}, "structure": {"cell": {"a": 5.796}, "sites": [["Li", "1a", 0, 0, 0], ["Cu", "3c", 0, 0.5, 0.5], ["Hf", "1b", 0.5, 0.5, 0.5], ["Se", "4e", 0.2514, 0.2514, 0.2514]], "relaxed_in": "r²SCAN", "before_relaxation": {"source": "a calculated one, made by putting other elements into a structure from the Materials Project or the Crystallography Open Database and relaxing it with the learned potential PET-OMat", "space_group": "P-43m", "cell": {"a": 5.818}, "sites": [["Li", "1a", 0, 0, 0], ["Cu", "3c", 0, 0.5, 0.5], ["Hf", "1b", 0.5, 0.5, 0.5], ["Se", "4e", 0.2511, 0.2511, 0.2511]]}}, "notes_on_the_results": {"notes": ["Through its 4 Se, Li shares corners with 12 Cu and 4 Hf. Through its 4 Se, Cu shares edges with 2 Hf, and corners with 4 Li and 8 Cu (Cu–Se–Cu 110°). Through its 4 Se, Hf shares edges with 6 Cu, and corners with 4 Li.", "The relaxed crystal is itself among the listed phases, one from our own calculations.", "No moments survive from a start with parallel spins.", "The band gap is indirect, from R to Γ. The least direct gap lies at Γ."]}, "run_times": {"relaxation_and_ground_state": ["The learned potential PET-MAD, first guess at the structure, which DFT may not use (9 atoms): 8 s on 4 vCPUs (AMD EPYC).", "r²SCAN single point, 3 runs (9 atoms): from 4 s (32 k-points) to 11 s (54 k-points, spin-polarised) on 4 vCPUs, summing to 24 s.", "r²SCAN relaxation (9 atoms, 54 k-points, 5 steps): 11 s on 4 vCPUs (Intel Xeon).", "r²SCAN single point with band energies, 2 runs (9 atoms, 54 k-points): 7 s (bands at 19 k-points) and 9 s (bands at 4 k-points) on 4 vCPUs.", "r²SCAN+SOC single point with band energies (9 atoms, 32 k-points, bands at 7 k-points): 10 s on 4 vCPUs (AMD EPYC).", "Together these used 4.6 vCPU-minutes."]}}